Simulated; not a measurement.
{"formula": "Co3CdN", "space_group": "Pm-3m", "property": "relaxed structure and formation energy", "method": {"name": "r²SCAN", "program": "dft", "known_error": "On magnetic metals in our tests, it missed measured formation enthalpies by 0.08 eV per atom and volumes by 2% on average. Its competing phases and elements may have used one too. Put on one zero, their energies agreed within 0.13 meV per atom in nine of ten, but about one magnetic run in fifty ended in another state."}, "notes": ["A learned potential took the relaxation's first steps, and DFT finished it. No distortion of lower symmetry was looked for, except any that an order of spins or orbitals brings, so the crystal may be unstable against one.", "The hull is built from a list of measured and predicted phases of these elements, in the same method. Most of those were relaxed by a learned potential and then loosely by DFT, which in a few left the potential's cell as it was.", "In our tests the cohesive energies of 22 transition metals missed by 0.4 eV per atom on average, and a compound carries its elements' errors in proportion.", "The states at the Fermi level are averaged over about 0.1 eV.", "Our list of phases has no other structure of this formula, so none was compared.", "r²SCAN can give a metal moments that are too large, or that the real one lacks, and can choose the wrong order.", "r²SCAN puts the magnetic metals Cr, Fe and Co too low in energy beside many of their compounds, so this crystal's energy above the hull may be too high."], "values": {"formation_energy_eV_per_atom": 0.074, "energy_above_hull_meV_per_atom": 77, "cohesive_energy_eV_per_atom": 3.93, "band_gap_eV": 0.0, "states_at_fermi_level_per_eV_per_atom": 0.55, "unenhanced_sommerfeld_coefficient_mJ_per_K2_per_mol_of_atoms": 1.29, "density_g_per_cm3": 9.02, "volume_Å3_per_atom": 11.16, "magnetic_order": "ferromagnetic", "kind_of_order_is_decided_in_this_method": true, "net_moment_μB_per_formula_unit": 3.76, "dimensions_of_bonding": 3, "is_polar": false, "nearest_neighbours_Å": {"Co–N": 1.91, "Co–Cd": 2.7}, "neighbours": {"Co": "2 N at 1.91 Å (180° apart), 8 Co at 2.70 Å and 4 Cd at 2.70 Å", "Cd": "12 Co at 2.70 Å [cuboctahedron]", "N": "6 Co at 1.91 Å [NCo₆ octahedron]"}, "shortest_distances_of_other_pairs_Å": {"Cd–Cd": 3.82}, "lowest_mixture_of_other_formulas": [{"formula": "Co", "share_of_atoms": 0.6}, {"formula": "N2", "space_group": "Pa-3", "share_of_atoms": 0.2, "formation_energy_eV_per_atom": -0.016, "structure_is_from": "the Materials Project"}, {"formula": "Cd", "share_of_atoms": 0.2}], "energy_above_that_mixture_meV_per_atom": 77}, "measured": ["Measured at an unlisted temperature: a = 3.842 Å (He et al., Journal of Solid State Chemistry, 2011; COD 1563187). The relaxed volume is 1.6% smaller.", "Measured: volume 11.34 Å³/atom (diffraction)."], "structure": {"cell": {"a": 3.822}, "sites": [["Co", "3c", 0, 0.5, 0.5], ["Cd", "1a", 0, 0, 0], ["N", "1b", 0.5, 0.5, 0.5]], "relaxed_in": "r²SCAN", "before_relaxation": {"source": "a measured one from the Crystallography Open Database", "space_group": "Pm-3m", "cell": {"a": 3.842}, "sites": [["Co", "3c", 0, 0.5, 0.5], ["Cd", "1a", 0, 0, 0], ["N", "1b", 0.5, 0.5, 0.5]]}}, "notes_on_the_results": {"notes": ["The formation energy is relative to ferromagnetic fcc Co (lower in r²SCAN than its usual form), hcp Cd and N₂ molecules.", "The relaxed crystal is itself among the listed phases, one from the Materials Project, and the Materials Project or the COD lists a sample in its space group."]}, "run_times": {"relaxation_and_ground_state": ["r²SCAN single point, 9 runs: from 4 s (5 atoms, 864 k-points, light settings) to 30 s (10 atoms, 810 k-points, spin-polarised) on 4 vCPUs (AMD EPYC), summing to 2.0 min.", "r²SCAN single point (20 atoms, 256 k-points, spin-polarised, light settings): 13 s on 16 vCPUs (AMD EPYC).", "r²SCAN relaxation (5 atoms, 686 k-points, spin-polarised, 5 steps): 12 s on 4 vCPUs (AMD EPYC).", "r²SCAN relaxation, 2 runs (10 atoms, 384 k-points, spin-polarised): 17 s (7 steps) and 18 s (6 steps) on 16 vCPUs (AMD EPYC).", "r²SCAN single point (5 atoms, 864 k-points, spin-polarised, light settings): 33 s on 4 vCPUs (AMD EPYC).", "r²SCAN single point with band energies (5 atoms, 1,458 k-points, bands at 140 k-points, spin-polarised): 15 s on 4 vCPUs (AMD EPYC).", "Together these used 25 vCPU-minutes."]}}